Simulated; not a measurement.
{"formula": "Na2RhCuH6", "space_group": "P-3m1", "property": "electric field gradients and quadrupole couplings", "method": {"name": "r²SCAN", "program": "dft", "known_error": "In our tests on 74 crystals, 83 quadrupole couplings of various elements lay typically 10% from the measured ones, and within 25% four times in five, though small ones can be far off."}, "notes": ["The gradients are for atoms at rest. Vzz is the tensor's principal value of largest size. A coupling is the size of eQVzz/h, for the isotope's tabulated quadrupole moment Q (Stone, IAEA, INDC(NDS)-0833, 2021).", "Our tests had no ²H."], "structure": {"cell": {"a": 5.121, "c": 4.906}, "sites": [["Na", "2d", "1/3", "2/3", 0.1799], ["Rh", "1a", 0, 0, 0], ["Cu", "1b", 0, 0, 0.5], ["H", "6i", 0.1468, 0.8532, 0.7852]], "relaxed_in": "r²SCAN", "starting_structure": "a calculated one from the Alexandria database"}, "values": {"sites": {"Na": {"Vzz_1e21_V_per_m2": 1.23, "asymmetry": 0.0, "isotope": "23Na", "quadrupole_coupling_size_MHz": 3.09, "highest_NQR_line_MHz": 1.55}, "Rh": {"Vzz_1e21_V_per_m2": 2.36, "asymmetry": 0.0}, "Cu": {"Vzz_1e21_V_per_m2": -10.9, "asymmetry": 0.0, "Vzz_axis": "along c", "isotope": "63Cu", "quadrupole_coupling_size_MHz": 57.9, "highest_NQR_line_MHz": 28.9}, "H": {"Vzz_1e21_V_per_m2": 0.88, "asymmetry": 0.22, "isotope": "2H", "quadrupole_coupling_size_MHz": 0.061, "highest_NQR_line_MHz": 0.049}}}, "ground_state": {"method": "r²SCAN", "program": "dft", "energy_above_hull_meV_per_atom": 23, "magnetic_order": "none"}, "notes_on_the_results": {"notes": ["By Löwdin's projections, Cu's d orbitals hold 9.82 electrons, and dxy + dx²−y² − (dxz + dyz)/2 − dz² is +0.04, with z along the axis of Vzz. These counts move charge from anions to cations, so they compare only between sites with like neighbours, and to about 0.03 electron. A positive imbalance makes Vzz more positive, but uneven p orbitals, which aren't counted, often outweigh it.", "The remaining notes are on the crystal's structure and ground state.", "At its size, the gap in r²SCAN is typically 20 to 40% too narrow, by our tests, and can be under half the real one."]}, "run_times": {"this_property": ["r²SCAN single point with electric field gradients (10 atoms, 486 k-points): 14 s on 4 vCPUs (Intel Xeon).", "r²SCAN single point (10 atoms, 486 k-points): 14 s on 4 vCPUs (Intel Xeon).", "Together these used 1.9 vCPU-minutes."]}}